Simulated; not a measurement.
{"material": "amorphous GeS₂", "nominal_atomic_percent": {"Ge": 33.33, "S": 66.67}, "how_its_cells_were_made": "A learned potential (a NEP) cooled 6 melts of about 99 atoms (starting temperature 1200 K) at 0.7 K/ps, under 0.3 GPa, and another, PET-MAD, annealed them. VASP, in r²SCAN+rVV10 without spin, then relaxed each glass's atoms and volume at 0 K. The melts were cooled under a load, which was chosen to bring six trial glasses near their measured densities. So fast a quench leaves more disorder than a real glass has, and the composition may really crystallise or unmix.", "cell": "Number 4 of 6. One cell's values scatter about the glass's.", "atoms_in_the_cell": {"Ge": 33, "S": 66}, "structure": {"method": "A learned potential's quench, last relaxed in r²SCAN+rVV10 by our DFT code.", "cubic_cell_side_angstrom": 14.161, "positions_angstrom": {"Ge": [[2.2, 8.44, 3.64], [10.01, 2.42, 11.07], [12.39, 9.22, 10.39], [12.5, 12.04, 10.96], [0.67, 13.54, 7.14], [12.5, 3.62, 6.75], [10.47, 4.12, 4.12], [8.75, 3.6, 1.79], [6.75, 11.72, 9.93], [3.62, 11.65, 7.73], [2.63, 13.78, 13.52], [12.27, 0.77, 8.99], [8.01, 10.77, 1.44], [7.39, 3.38, 13.3], [9.19, 10.46, 8.03], [6.01, 9.54, 4.44], [3.43, 11.1, 11.42], [2.81, 7.57, 11.86], [13.67, 3.47, 3.53], [11.3, 10.41, 2.39], [6.08, 8.84, 8.09], [3.2, 3.22, 3.66], [0.49, 10.51, 2.69], [12.66, 7.29, 7.4], [0.36, 5.48, 13.29], [3.06, 0.51, 6.11], [5.1, 5.77, 11.59], [5.88, 12.56, 13.35], [10.48, 10.18, 13.07], [12.13, 4.14, 12.2], [4.45, 6.6, 3.93], [11.23, 9.25, 5.67], [1.46, 2.59, 0.81]], "S": [[4.84, 4.58, 3.07], [4.05, 9.53, 7.32], [1.98, 0.96, 8.02], [1.42, 4.47, 4.06], [5.88, 6.57, 8.33], [10.32, 3.89, 6.36], [11.43, 2.08, 12.74], [1.34, 13.79, 5.0], [3.9, 8.0, 2.27], [10.26, 11.17, 6.03], [6.6, 12.52, 1.27], [4.72, 0.29, 13.15], [6.78, 6.08, 10.1], [2.5, 12.66, 1.3], [8.95, 4.78, 14.03], [8.61, 5.12, 3.43], [1.4, 11.57, 7.98], [13.6, 2.24, 1.68], [4.7, 7.47, 13.0], [1.39, 1.43, 13.08], [0.89, 7.63, 12.98], [13.13, 2.8, 8.74], [13.74, 10.36, 11.75], [12.6, 13.65, 7.18], [7.83, 2.2, 11.46], [10.9, 8.58, 3.58], [12.3, 5.24, 3.49], [10.3, 2.32, 2.78], [2.11, 10.59, 4.22], [0.08, 4.22, 11.48], [11.94, 9.48, 0.46], [6.65, 9.51, 10.17], [12.9, 11.68, 3.33], [8.37, 9.79, 13.62], [13.47, 14.03, 10.64], [7.44, 12.75, 11.77], [6.23, 7.22, 4.99], [13.27, 7.36, 9.56], [10.5, 7.52, 6.95], [10.56, 8.6, 11.5], [4.64, 13.07, 6.38], [13.41, 9.04, 6.26], [4.25, 2.21, 5.37], [13.79, 5.44, 6.8], [2.69, 7.05, 5.28], [10.09, 0.9, 9.4], [13.13, 2.13, 5.2], [7.17, 2.22, 1.04], [3.09, 5.75, 10.6], [9.76, 11.97, 2.12], [7.88, 12.5, 8.28], [3.06, 1.69, 2.08], [12.0, 10.98, 9.04], [10.56, 4.56, 10.67], [1.83, 12.55, 11.86], [4.73, 10.68, 13.14], [7.48, 9.06, 2.68], [1.4, 11.01, 0.7], [4.5, 12.4, 9.79], [10.8, 12.31, 12.38], [1.96, 4.74, 0.48], [2.69, 9.29, 10.42], [5.28, 4.01, 12.95], [0.24, 8.29, 2.59], [12.38, 5.52, 13.93], [7.56, 9.41, 6.57]]}}, "density": {"method": "The volume that VASP's r²SCAN+rVV10 gave after the learned potential's quench.", "known_error": "It was about 4% under the measured density in 32 chalcogenide glasses and films.", "g_per_cm3": 2.64}, "thermal_conductivity": {"method": "Calculated by the harmonic theory of Allen and Feldman, in r²SCAN+rVV10 without spin, by our plane-wave PAW DFT code. That relaxed the cell's atoms again at its volume, to 0.003 eV/Å, and found its force constants by perturbation theory, at 300 eV and Γ. They were interpolated to 4×4×4 wavevectors, with the long-ranged forces of the Born charges. A mode's diffusivity sums its couplings to the others by the heat flux, and we gave that sum's delta function a Gaussian's standard deviation of 0.63 meV, which is four spacings of the lower half of the modes. The modes have Bose–Einstein statistics, and the structure is frozen at every temperature. Anharmonicity, the long free paths of sound waves, any electrons' heat and a film's interfaces are left out.", "known_error": "It usually reads low, and it failed its check on changes. For about 35 chalcogenide glasses and films at room temperature, it gave a median of about 0.75 of the measured value, and 0.6 to 1.15 for eight in ten. Most bulk selenides read about 0.7, as did Ge₂Sb₂Te₅, the best-measured film, while one laboratory's films and two Te-rich glasses mostly read high. It followed the changes among bulk Ge–Ga–Se glasses, but among like tellurides it did worse than assuming none. Other temperatures are unchecked, and many such glasses soften or crystallise below 600 K.", "at_300_k_w_per_m_k": 0.227, "along_x_y_and_z_at_300_k_w_per_m_k": [0.228, 0.202, 0.249], "by_temperature_w_per_m_k": {"100 K": 0.173, "150 K": 0.198, "200 K": 0.213, "250 K": 0.221, "300 K": 0.227, "400 K": 0.233, "500 K": 0.236, "600 K": 0.237}}, "dielectric_response": {"method": "Perturbation theory in r²SCAN+rVV10 by our DFT code, on one shifted k-point, with the ions' part from the harmonic modes at Γ. One soft mode can dominate that part in a cell.", "known_error": "These weren't checked against measurements, and defect levels in a quenched cell's gap can inflate them. In 99 chalcogenide cells the electronic constant was a median 6% above that of a method in VASP, and the static one 9%.", "electronic_dielectric_constant": 4.36, "static_dielectric_constant": 6.3, "mean_born_charges_e": {"Ge": 2.51, "S": -1.26}}, "run_times": ["r²SCAN+rVV10 relaxation, perturbation theory with a field and Allen–Feldman sums in our DFT code (99 atoms): 660 s on 16 vCPUs (AMD EPYC)."]}